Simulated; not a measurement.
{"formula": "SrLa2Ni", "space_group": "R3m", "property": "magnetic moments under pressure", "method": {"name": "r²SCAN, from cells of slightly less and more volume with the shape and atoms relaxed, at 0 K", "program": "dft", "known_error": "In our tests of r²SCAN on three strongly magnetic metals, the net moment's fall with pressure was within 12% of the measured one in two of them, but three times too small in YFe₂, and in 29 crystals whose d ln m/d ln V was 1 or more, another meta-GGA found no magnetic order in half, and typically differed by a factor of two in the rest."}, "caution": "The crystal's structure or ground state is in some doubt; see the notes after the results.", "structure": {"cell": {"a": 4.165, "c": 30.291}, "sites": [["Sr", "3a", 0, 0, 0], ["La", "3a", 0, 0, 0.2176], ["La", "3a", 0, 0, 0.4516], ["Ni", "3a", 0, 0, 0.8354]], "relaxed_in": "r²SCAN", "starting_structure": "a calculated one from the Alexandria database"}, "values": {"log_moment_slope_with_log_volume": null, "hydrostatic_bulk_modulus_GPa": null}, "ground_state": {"method": "r²SCAN", "program": "dft", "energy_above_hull_meV_per_atom": 72, "magnetic_order": "ferromagnetic", "kind_of_order_is_decided_in_this_method": false}, "notes_on_the_results": {"notes": ["The moments end in another state, even with no strain, so the numbers that follow may be far off, and don't count as results. With 2% less and more volume (steps of 0.02 in ln V), and the shape and atoms relaxed, in the same magnetic order, the pressure changes by +0.43 and −0.40 GPa, which is a bulk modulus of 20.7 GPa. Each 1% of volume changes a by 0.27% and c by 0.47%. The integral of the spin density's size, which is 0.35 μB per atom, changes by +1.16% when squeezed and by −1.52% when stretched, so d ln m/d ln V is −0.67. The net moment changes by +0.013 and −0.022 μB per formula unit.", "The remaining notes are on the crystal's structure and ground state.", "The magnetic order is undecided, since a rougher run with opposed spins, which are slight within the atomic spheres, ended near or below parallel spins and wasn't followed up. DFT often gives a metal weak moments that the real one lacks, so this one's may not be real."]}, "run_times": {"this_property": ["r²SCAN relaxation in a fixed cell, 5 runs (4 atoms, 1,728 k-points, spin-polarised): from 70 s (2 steps) to 3.3 min (3 steps) on 16 vCPUs, summing to 10 min."]}}